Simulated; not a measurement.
{"formula": "OsO4", "space_group": "C2/c", "property": "orbital make-up of the electronic states", "method": {"name": "r²SCAN+rVV10, with Löwdin's projections of the states", "program": "our DFT code", "known_error": "In our tests on 61 crystals, our DFT code and VASP agreed within 0.05 eV on a centre and 1 point on a share nine times in ten, but another choice of orbitals often changes a share by 10 to 60% of itself, and typically moves a centre by 0.1 eV, or by 0.3 for an early metal's d and 0.7 for a metal's p."}, "notes": ["Our DFT code projects the states on free atoms' orbitals, made orthogonal by Löwdin's method, and our own script averages over energy, so counts and shares are approximate.", "A shell's centre is the mean energy of the middle 80% of its filled states, over all its element's atoms, and its marks are the means around their 10% and 90% points. Its count includes its share of the bonds, so a formally empty shell has one too.", "What a shell has below the lowest energy that is counted, as in the 2s bands of N, O and F, is left out, so its count can be short.", "Energies are from the valence-band top, and states are counted down to −12 eV. A shell may have gaps between its marks, so its centre is a mean and needn't be a level. Weight in a distant band can pull a mark far out, and the centre too.", "The shares of the highest filled and the lowest empty state are means over any states that are degenerate with them. Those within 0.3 eV can differ, since a flatter band nearby can outweigh that state.", "The rest of the states lies in shells that aren't named, such as most elements' outer s, or in no orbital, as between the atoms. Most metals' empty p shells aren't projected on, so their neighbours' counts and shares take in part of that weight.", "These states are calculated without spin–orbit coupling, which would split Os 5d.", "The remaining notes are on the crystal's structure and ground state.", "In a crystal of molecules, the gap in r²SCAN+rVV10 was typically 35 to 45% narrower than by G₀W₀ in our tests."], "structure": {"cell": {"a": 9.172, "b": 4.332, "c": 8.329, "beta": 116.58}, "sites": [["Os", "4e", 0, 0.2453, 0.25], ["O", "8f", 0.1186, 0.0182, 0.4267], ["O", "8f", 0.1199, 0.4722, 0.1921]], "relaxed_in": "r²SCAN+rVV10", "starting_structure": "a calculated one from the Materials Project"}, "values": {"filled_shells": {"Os 5d": {"electrons_per_atom": 4.6, "centre_eV": -4.78, "lower_mark_eV": -5.3, "upper_mark_eV": -4.4}, "O 2p": {"electrons_per_atom": 4.5, "centre_eV": -1.84, "lower_mark_eV": -5.0, "upper_mark_eV": -0.2}}, "shares_within_0.3_eV_of_the_valence_band_top_percent": {"O 2p": 99, "the rest": 1}, "shares_within_0.3_eV_of_the_conduction_band_bottom_percent": {"O 2p": 55, "Os 5d": 41, "the rest": 3}, "shares_of_the_highest_filled_state_percent": {"O 2p": 99, "the rest": 1}, "shares_of_the_lowest_empty_state_percent": {"O 2p": 53, "Os 5d": 42, "the rest": 5}}, "ground_state": {"method": "r²SCAN+rVV10", "program": "our DFT code", "energy_above_hull_meV_per_atom": 0, "magnetic_order": "none"}, "run_times": {"this_property": ["Our DFT code, r²SCAN+rVV10 single point with density of states (10 atoms, 7×7×7 k-mesh, 15×15×15 k-mesh for the density of states): 42 s on 16 vCPUs (Intel Xeon)."]}}